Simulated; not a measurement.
{"material": "amorphous Si₅₆B₄₄ oxynitride with 54% N", "family": "silicate glasses and oxynitrides", "design": {"base": "Si", "second": "B", "second_percent": 44, "third": null, "third_percent": 0, "fourth": null, "fourth_percent": 0, "nitrogen": 54}, "nominal_atomic_percent": {"B": 18.32, "N": 31.51, "O": 26.85, "Si": 23.32}, "method": "One cell of this glass, which learned potentials quenched from the melt and DFT then relaxed. One cell's values scatter about the glass's. Springs kept the hot anions from pairing. So fast a quench leaves more disorder than a real glass has, and the composition may really crystallise or unmix. VASP then calculated the cells in r²SCAN+rVV10 at one k-point, without spin. A cell counts as relaxed if no force is over 0.15 eV/Å. A learned potential proposes how the ions follow a strain or a field, and directions in which it slides are pinned. That can leave one cell's modulus a fifth too high. The moduli are Voigt's averages, an upper bound. Neighbours are counted within 1.32 times the cation's usual distance to its three nearest anions, and their means are over the cations. The mean bond length averages each kind of bond's median. The formation energy is from the elements' crystals and molecules, whose runs had their own cutoff and k-meshes, with no correction. The electrons' responses are plain r²SCAN's. The spectrum is of independent electrons on a finer mesh, with the empty bands raised by HSE06's shift. Tauc's line is fitted where α is 30,000 to 200,000 per cm, and no gap is given where it ends well below the cells' lowest transitions. The index is at 633 nm, from ε∞ in a finite field, with that spectrum's dispersion.", "check_against_measurements": {"summary": "Against measurements on dense films and bulk glasses of oxides and oxynitrides, this method's mean error, and its root-mean-square error in a change, were: density 1% low and 5% (45 cases); Young's modulus 18% low and 21% (29 cases); index 1% high and 3% (34 cases); dielectric constant κ 3% low and 37% (76 cases); Tauc gap 13% low and 23% (31 cases, and 1 with no value). Over amorphous materials of all sorts, they were 1% high and 2% for 50 bond lengths, and 1% high and 13% for 53 coordination numbers. No formation energy or thermal conductivity was compared.", "properties": {"density": {"bar": "met", "least_change_taken_as_resolved": "12%"}, "Young's modulus": {"bar": "missed, with an error in a change of 21% (23% among films), against a bar of 11% and 64% for predicting no change", "least_change_taken_as_resolved": "26%"}, "refractive index": {"bar": "missed, with an error in a change of 4.1% among films, against a bar of 3.5% and 19% for predicting no change", "least_change_taken_as_resolved": "7%"}, "dielectric constant κ": {"bar": "missed, with an error in a change of 37% (45% among films), against a bar of 15% and 90% for predicting no change", "least_change_taken_as_resolved": "57%"}, "Tauc gap": {"bar": "missed, with an error in a change of 23%, against a bar of 9% and 39% for predicting no change", "least_change_taken_as_resolved": "26%"}, "mean bond length": {"bar": "missed, with an error in a change of 2.7% among films, against a bar of 2% and 22% for predicting no change", "least_change_taken_as_resolved": "4%"}, "mean coordination number": {"bar": "missed, with an error in a change of 13% (15% among films), against a bar of 10% and 69% for predicting no change", "least_change_taken_as_resolved": "17%"}}}, "atoms_in_the_cell": {"B": 18, "N": 30, "O": 26, "Si": 22}, "density_g_per_cm3": 2.553, "youngs_modulus_gpa": 146.878, "mean_coordination": 3.5, "mean_bond_length_angstrom": 1.593, "formation_energy_ev_per_atom": -1.761, "static_dielectric_constant": 5.584, "refractive_index": 1.773, "tauc_gap_ev": 5.131, "bulk_modulus_gpa": 111.797, "shear_modulus_gpa": 57.328, "electronic_dielectric_constant": 3.076, "hse06_gap_between_levels_at_gamma_ev": 4.998, "failures": [], "structure_from_the_learned_potential": {"cubic_cell_side_angstrom": 10.232, "positions_angstrom": {"B": [[3.86, 7.9, 8.181], [6.22, 6.671, 4.155], [7.95, 8.023, 3.563], [2.715, 7.423, 3.595], [3.899, 7.946, 1.625], [3.317, 2.428, 8.313], [8.539, 1.501, 8.088], [6.575, 7.631, 1.69], [3.265, 6.663, 5.995], [9.902, 8.383, 5.156], [5.828, 1.698, 1.34], [9.325, 2.246, 1.551], [2.637, 9.484, 9.604], [5.565, 3.333, 3.677], [8.713, 10.171, 2.465], [9.285, 6.094, 4.068], [6.728, 10.013, 4.044], [6.951, 0.994, 6.109]], "N": [[3.274, 2.556, 6.831], [7.038, 1.016, 4.676], [4.128, 7.033, 7.099], [3.997, 4.639, 0.081], [6.068, 2.861, 0.678], [8.185, 0.92, 6.818], [7.797, 9.422, 3.272], [10.174, 5.329, 4.895], [5.879, 6.173, 5.277], [1.87, 6.367, 3.076], [5.666, 1.11, 6.752], [7.481, 2.057, 8.869], [9.021, 7.475, 4.338], [9.612, 9.507, 1.542], [8.746, 1.38, 2.581], [4.588, 2.486, 4.322], [9.598, 8.851, 6.496], [6.966, 3.458, 3.5], [2.182, 2.699, 9.24], [2.536, 5.445, 5.825], [8.617, 3.455, 1.23], [3.234, 0.216, 5.02], [6.817, 7.226, 3.08], [3.213, 7.613, 4.929], [9.978, 1.239, 8.236], [3.413, 8.468, 2.849], [1.472, 10.19, 10.06], [0.196, 1.8, 0.802], [5.327, 8.105, 1.207], [2.083, 3.599, 4.29]], "O": [[8.766, 5.494, 2.953], [9.236, 2.8, 4.745], [5.576, 0.709, 2.028], [1.463, 0.489, 2.892], [6.365, 5.555, 7.765], [0.771, 8.864, 4.49], [0.65, 0.869, 5.604], [8.39, 4.103, 6.742], [2.708, 8.626, 8.509], [0.23, 7.139, 0.76], [4.476, 1.969, 8.886], [6.555, 5.215, 1.421], [2.957, 7.232, 0.868], [8.939, 6.405, 7.674], [0.761, 3.554, 6.641], [4.705, 4.124, 2.775], [1.462, 4.871, 0.781], [5.017, 8.047, 8.883], [5.626, 9.296, 4.473], [6.161, 0.01, 9.452], [2.815, 2.785, 1.765], [8.981, 8.534, 9.124], [3.759, 9.792, 0.085], [7.992, 4.588, 9.351], [7.717, 7.723, 0.918], [6.99, 7.991, 7.106]], "Si": [[1.55, 0.096, 4.483], [8.559, 7.983, 7.629], [4.039, 9.05, 4.368], [0.903, 1.53, 9.485], [1.591, 6.402, 1.311], [5.831, 6.777, 6.845], [5.91, 1.31, 8.478], [2.624, 3.762, 0.37], [8.02, 2.146, 3.925], [7.742, 4.465, 2.292], [7.917, 5.165, 7.866], [2.282, 3.738, 6.079], [7.602, 3.222, 10.099], [1.563, 5.279, 4.362], [5.203, 9.1, 10.069], [0.777, 0.274, 1.389], [9.222, 8.194, 0.495], [4.24, 1.538, 5.754], [3.318, 3.123, 3.261], [5.207, 4.336, 1.079], [9.817, 0.345, 6.725], [9.676, 3.954, 5.782]]}}, "structure_relaxed_by_dft": {"cubic_cell_side_angstrom": 10.235, "positions_angstrom": {"B": [[3.864, 7.913, 8.164], [6.234, 6.651, 4.158], [7.951, 8.03, 3.564], [2.713, 7.422, 3.594], [3.893, 7.952, 1.613], [3.321, 2.434, 8.318], [8.538, 1.503, 8.093], [6.575, 7.626, 1.698], [3.261, 6.666, 5.997], [9.907, 8.386, 5.156], [5.831, 1.694, 1.332], [9.325, 2.243, 1.555], [2.641, 9.492, 9.601], [5.572, 3.339, 3.69], [8.723, 10.174, 2.48], [9.29, 6.105, 4.075], [6.717, 10.017, 4.038], [6.949, 0.987, 6.111]], "N": [[3.273, 2.543, 6.833], [7.035, 1.016, 4.678], [4.132, 7.04, 7.092], [4.0, 4.655, 0.082], [6.065, 2.862, 0.674], [8.185, 0.927, 6.818], [7.793, 9.423, 3.269], [10.179, 5.344, 4.904], [5.904, 6.157, 5.287], [1.873, 6.362, 3.069], [5.665, 1.095, 6.761], [7.484, 2.056, 8.88], [9.017, 7.484, 4.347], [9.616, 9.509, 1.544], [8.762, 1.38, 2.595], [4.594, 2.486, 4.323], [9.603, 8.859, 6.499], [6.967, 3.466, 3.508], [2.188, 2.708, 9.24], [2.545, 5.44, 5.829], [8.612, 3.451, 1.242], [3.23, 0.214, 5.012], [6.823, 7.219, 3.084], [3.204, 7.616, 4.935], [9.982, 1.246, 8.23], [3.425, 8.46, 2.848], [1.483, 10.205, 10.059], [0.184, 1.795, 0.796], [5.327, 8.09, 1.204], [2.088, 3.594, 4.29]], "O": [[8.784, 5.488, 2.958], [9.237, 2.813, 4.756], [5.587, 0.712, 2.033], [1.463, 0.492, 2.888], [6.372, 5.574, 7.787], [0.779, 8.864, 4.489], [0.639, 0.874, 5.592], [8.389, 4.115, 6.751], [2.715, 8.656, 8.484], [0.224, 7.138, 0.751], [4.484, 1.977, 8.894], [6.555, 5.215, 1.423], [2.934, 7.248, 0.857], [8.949, 6.418, 7.682], [0.761, 3.56, 6.646], [4.701, 4.131, 2.775], [1.461, 4.863, 0.782], [5.021, 8.053, 8.875], [5.628, 9.287, 4.492], [6.164, 0.009, 9.469], [2.821, 2.783, 1.763], [8.982, 8.551, 9.128], [3.764, 9.778, 0.094], [8.013, 4.588, 9.356], [7.72, 7.72, 0.92], [6.998, 8.003, 7.102]], "Si": [[1.547, 0.097, 4.482], [8.57, 7.998, 7.63], [4.039, 9.042, 4.372], [0.899, 1.54, 9.484], [1.584, 6.399, 1.306], [5.833, 6.786, 6.849], [5.914, 1.307, 8.49], [2.635, 3.764, 0.368], [8.026, 2.15, 3.934], [7.747, 4.473, 2.3], [7.924, 5.179, 7.877], [2.287, 3.733, 6.083], [7.605, 3.227, 10.108], [1.565, 5.278, 4.364], [5.211, 9.089, 10.075], [0.779, 0.274, 1.384], [9.221, 8.199, 0.497], [4.243, 1.528, 5.755], [3.321, 3.117, 3.263], [5.207, 4.334, 1.079], [9.812, 0.354, 6.72], [9.68, 3.969, 5.791]]}}, "run_times": ["melt and quench on the learned potential PET-MAD-S 1.6 (with VASP's single points, to correct its pressure), 6 runs (96 to 103 atoms): 6,275 to 7,249 s each on 4 vCPUs (AMD EPYC).", "r²SCAN+rVV10 relaxation in VASP, 6 runs (96 to 103 atoms): 212 to 2,183 s each on 16 vCPUs (AMD EPYC, Intel Xeon).", "r²SCAN response to a field in VASP, 4 runs (96 to 101 atoms): 585 to 920 s each on 16 vCPUs (AMD EPYC, Intel Xeon).", "r²SCAN+rVV10 force constants in VASP, 4 runs (96 to 101 atoms): 418 to 1,001 s each on 16 vCPUs (AMD EPYC).", "r²SCAN+rVV10 elastic constants in VASP, 6 runs (96 to 103 atoms): 452 to 676 s each on 16 vCPUs (AMD EPYC, Intel Xeon).", "HSE06 levels in VASP, 4 runs (96 to 101 atoms): 59 to 152 s each on 16 vCPUs (AMD EPYC, Intel Xeon).", "r²SCAN optical spectrum in VASP, 4 runs (96 to 101 atoms): 306 to 554 s each on 16 vCPUs (AMD EPYC, Intel Xeon)."]}